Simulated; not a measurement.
{"formula": "Ti2Pt3Cu2", "space_group": "C2/m", "property": "optical response and colour of a metal", "method": {"name": "r²SCAN", "program": "dft", "known_error": "In our tests on 21 metals, its reflectance near 633 nm missed the measured one by 4 percentage points in the median, but by 19 to 28 in copper, TiN and AuAl₂, and in an earlier test by 38 in VN."}, "notes": ["The spectrum is that of independent particles, without local fields or spin–orbit coupling. The free electrons' damping isn't calculated, but taken as 0.1 eV. The transitions between bands are smeared by 0.1 eV, and their lifetimes, which would smooth peaks and dips, are left out.", "A reflectance is a flat surface's at normal incidence, and the colour is that of its mirror reflection in daylight. They and ε are means over polarisations. The film is free-standing and has that mean ε, and the sunlight is AM1.5G. The sphere is far smaller than the wavelength, and a value for a range is a mean over photon energy. The dip is the lowest clear local minimum from 390 to 750 nm, and its place is only rough.", "r²SCAN puts the filled d bands of Cu too high, so any transitions from them begin too low, in a true metal by some tenths of an eV.", "The lowest plasmon is taken as the first energy at which ε₁ rises through zero with an ε₂ under 2, or under 5 if that zero is sharp. The strongest peak of energy loss can lie far higher. Over 8 eV ε₁ often grazes zero, so the plasmon can be many eV wide, and another zero could have counted. Its energy hasn't been tested against measurement."], "structure": {"cell": {"a": 8.294, "b": 4.003, "c": 6.169, "beta": 101.07}, "sites": [["Ti", "4i", 0.2987, 0, 0.8308], ["Pt", "2a", 0, 0, 0], ["Pt", "4i", 0.4037, 0, 0.272], ["Cu", "4i", 0.1317, 0, 0.4328]], "relaxed_in": "r²SCAN", "starting_structure": "a calculated one from the Alexandria database"}, "values": {"unscreened_plasma_energy_of_free_electrons_eV": 3.78, "least_unscreened_plasma_energy_over_polarisations_eV": 3.37, "polarisation_of_plasmon_and_onset": "in the direction in which the crystal conducts best", "lowest_plasmon_eV": 12.3, "interband_onset_eV": null, "reflectance_percent": {"450 nm": 53, "550 nm": 52, "633 nm": 52, "650 nm": 52}, "permittivity_at_633_nm": {"ε1": 6.9, "ε2": 22}, "dip_in_reflectance": {"wavelength_nm": 610, "reflectance_percent": 51}, "interband_ε2": {"0.5 eV": 34, "0.75 eV": 32, "1 eV": 33, "1.25 eV": 31, "1.5 eV": 25, "2 eV": 22, "3 eV": 23, "5 eV": 9.1}, "colour_CIELAB": {"L*": 77, "a*": 0, "b*": -1, "C*": 1}, "sunlight_absorbed_by_an_opaque_piece_percent": 44, "daylight_through_a_10_nm_film_percent": 19, "width_of_hyperbolic_range_eV": 0.0, "absorption_of_a_small_sphere_in_water_um2_per_um3": {"400 to 700 nm": 9.7, "700 to 1350 nm": 4.4}, "mean_interband_ε2_from_800_to_2500_nm": 31}, "ground_state": {"method": "r²SCAN", "program": "dft", "energy_above_hull_meV_per_atom": 73, "magnetic_order": "none"}, "notes_on_the_results": {"notes": ["The free electrons' plasma energy is 3.78 eV (4.1 at 35° from c, 3.8 along b and 3.4 at 24° from a). The plasmon is given for light polarised in the direction in which the crystal conducts best. That polarisation's ε₁ first rises through zero at 0.80 eV, but with an ε₂ of 42 that is too damped to count as a plasmon. The lowest zero that is sharp, or has little loss, is the plasmon at 12.30 eV.", "For light polarised in the direction in which the crystal conducts best, the ε₂ of the transitions between bands is already over 1 at 0.3 eV, the lowest energy that is looked at, so no onset is given. A clear window, in which it stays under 1 just above the plasmon, is looked for only where the plasmon lies under 5 eV.", "At 633 nm, depending on the polarisation, the reflectance runs from 49 to 54%, a contrast of 5 points.", "The absorption of a small sphere of it in water has no strong, clear peak between 0.5 and 5 eV, but rises to 58 μm² per μm³ by 5 eV. The sphere's plasmon needs ε₁ near −3.5 and a small ε₂.", "From 3.15 eV to 3.44 eV, ε₁ is negative for one polarisation and positive for another, and that is the widest of several such stretches. But to count as hyperbolic it has to be larger in size than ε₂ in both, and no such range is 0.05 eV wide. Within that stretch it comes nearest at 3.23 eV, where ε is −2.2 + 27i at 13° from c and 1.6 + 20i at 24° from a."]}, "run_times": {"this_property": ["r²SCAN single point with independent-particle optics (7 atoms, 588 k-points, 116 bands, k·p interpolation between the k-points): 3.2 min on 4 vCPUs (AMD EPYC)."]}}